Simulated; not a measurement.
{"material": "Ni2ZrAl", "structure_type": "Heusler", "space_group": "Fm-3m (225)", "method": "Plane-wave PAW DFT, on a perfect, fully ordered crystal. r²SCAN, PBEsol and RPBE each relaxed it at 0 K within its space group, and searched its primitive cell for a lower electronic or magnetic state. Each keeps its own lattice. The main method is r²SCAN, whose lattice and moments any further method takes, with no such search. Spin–orbit coupling is left out unless it's named. Each film or square line is a flawless single crystal at 295 K, with the bulk's bands, and with walls that are assumed to scatter every electron diffusely. Grain boundaries, liners, surface states and confinement are left out, so the narrowest widths only show that model's limit. It's solved in the relaxation-time approximation, in which each state takes the transport time of the nearest patch of the Fermi surface in the bulk's full Boltzmann solution for scattering by phonons. A mean is over 192 evenly spread orientations, as for long grains in series.", "lab_check": "This model passed its lab check on elemental metals' films. With diffuse faces the main method differed from 16 measured rises in resistivity of thin single-crystal films, of 6 elemental metals and nearly all from one laboratory, by 39% on average (12 too low), where our limit for passing is 50%, and gave about half of the one magnet's. It differed from 12 less certain values by a factor of 1.5 on average. An earlier study of this model missed a stricter limit on more films. Lines are unchecked. No compound has a firm check.", "conventional_cell_by_method": {"r²SCAN": {"a_A": 6.0839}, "PBEsol": {"a_A": 6.0559}, "RPBE": {"a_A": 6.1758}}, "primitive_cell_in_r²SCAN": {"vectors_A": [[0.0, 3.0419, 3.0419], [3.0419, 0.0, 3.0419], [3.0419, 3.0419, 0.0]], "fractional_sites": [["Zr", 0.5, 0.5, 0.5], ["Al", 0.0, 0.0, 0.0], ["Ni", 0.75, 0.75, 0.75], ["Ni", 0.25, 0.25, 0.25]]}, "doubts": ["Some of these results are doubtful; see the notes after them."], "largest_difference_from_a_fuller_solution_on_the_Cartesian_axes_at_5_to_20_nm_percent": {"RPBE": 0.1}, "widths_nm": [2, 3, 4, 5, 7, 10, 15, 20, 30, 50], "mean_resistivity_uohm_cm": {"RPBE": {"bulk": 59.3, "film": [87.9, 78.0, 73.1, 70.1, 66.8, 64.4, 62.6, 61.7, 60.9, 60.2], "line": [114.0, 95.2, 85.9, 80.3, 73.9, 69.3, 65.8, 64.1, 62.5, 61.2]}}, "least_and_most_of_the_orientations_tried_in_RPBE_uohm_cm": {"film": {"5 nm": [64.2, 75.4], "10 nm": [61.7, 66.7], "20 nm": [60.5, 62.8]}, "line": {"5 nm": [69.0, 84.2], "10 nm": [64.2, 71.2], "20 nm": [61.7, 65.0]}}, "by_top_face_in_RPBE_uohm_cm": {"(001), with the current along [110]": {"film": {"5 nm": 64.2, "10 nm": 61.7, "20 nm": 60.5}, "line": {"5 nm": 80.6, "10 nm": 69.2, "20 nm": 64.0}}, "(001), with the current at right angles to [110]": {"film": {"5 nm": 64.2, "10 nm": 61.7, "20 nm": 60.5}, "line": {"5 nm": 80.6, "10 nm": 69.2, "20 nm": 64.0}}, "(110), with the current along [1-10]": {"film": {"5 nm": 75.4, "10 nm": 66.7, "20 nm": 62.8}, "line": {"5 nm": 80.6, "10 nm": 69.2, "20 nm": 64.0}}, "(110), with the current at right angles to [1-10]": {"film": {"5 nm": 64.5, "10 nm": 61.9, "20 nm": 60.5}, "line": {"5 nm": 69.0, "10 nm": 64.2, "20 nm": 61.7}}, "(111), with the current along [10-1]": {"film": {"5 nm": 73.0, "10 nm": 65.6, "20 nm": 62.3}, "line": {"5 nm": 82.4, "10 nm": 70.4, "20 nm": 64.7}}, "(111), with the current at right angles to [10-1]": {"film": {"5 nm": 73.0, "10 nm": 65.6, "20 nm": 62.3}, "line": {"5 nm": 81.2, "10 nm": 69.7, "20 nm": 64.3}}}, "no_result": {"r²SCAN": "Its harmonic phonons have imaginary modes, of up to 1.8i meV, beside which the resistivity has no converged value. With any such modes left out, the bulk's mean came to 74.5 µΩ cm at 295 K, which may be far off.", "PBEsol": "Its harmonic phonons have imaginary modes, of up to 0.3i meV, beside which the resistivity has no converged value. With any such modes left out, the bulk's mean came to 63.3 µΩ cm at 295 K, which may be far off.", "r²SCAN with spin–orbit coupling": "Its harmonic phonons have imaginary modes, of up to 1.5i meV, beside which the resistivity has no converged value. With any such modes left out, the bulk's mean came to 75.3 µΩ cm at 295 K, which may be far off."}, "mean_resistivity_of_a_10_nm_line": {"over_copper's_in_the_same_functional": {"RPBE": 7.99}}, "mean_resistivity_of_a_5_nm_line": {"over_copper's_in_the_same_functional": {"RPBE": 5.2}}, "notes_on_the_results": {"doubts": ["Its lattice has imaginary harmonic phonons at 295 K in r²SCAN, PBEsol and r²SCAN with spin–orbit coupling, of up to 1.8i meV. Whether the real crystal keeps this structure wasn't calculated."]}, "run_times": ["r²SCAN relaxation of the crystal, with a search for lower electronic states, in the DFT code (4 atoms): 35 s on 32 vCPUs (AMD EPYC).", "PBEsol relaxation of the crystal, with a search for lower electronic states, in the DFT code (4 atoms): 20 s on 32 vCPUs (AMD EPYC).", "RPBE relaxation of the crystal, with a search for lower electronic states, in the DFT code (4 atoms): 25 s on 32 vCPUs (AMD EPYC).", "r²SCAN phonons and phonon-limited resistivity, in the DFT code (4 atoms): 365 s on 32 vCPUs (AMD EPYC).", "PBEsol phonons and phonon-limited resistivity, in the DFT code (4 atoms): 515 s on 32 vCPUs (AMD EPYC).", "RPBE phonons and phonon-limited resistivity, in the DFT code (4 atoms): 507 s on 32 vCPUs (AMD EPYC).", "r²SCAN with spin–orbit coupling phonons and phonon-limited resistivity, in the DFT code (4 atoms): 766 s on 32 vCPUs (AMD EPYC)."]}